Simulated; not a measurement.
{"formula": "MgFe2O5", "space_group": "Cmcm", "property": "magnetic ordering temperature, exchange couplings and magnons", "method": {"name": "r²SCAN linear response, with a classical Monte Carlo", "program": "The DFT code and UppASD 6.0.2"}, "notes": ["These values belong to the calculated collinear order, which may well not be the real one, and another order would have others.", "The spins are turned slightly, with all the electrons free to relax, and the energy is mapped on E = −Σ J e·e over pairs of unit vectors, so a positive J favours parallel spins.", "The response leaves out the U with which the crystal was relaxed.", "The model leaves out anisotropy, which can hold a collinear order against a small gain.", "The Curie–Weiss temperature is much rougher than an ordering temperature, and can have the wrong sign where couplings compete.", "A coupling's neighbours are the number of such pairs that an atom of its first site has, on average.", "With the same couplings, quantum spins S would have mean-field and Curie–Weiss temperatures (S + 1)/S times as large as these classical ones.", "The remaining notes are on the crystal's structure and ground state.", "In our tests on oxides, the gap in r²SCAN with a U missed measured ones by 0.5 eV on average, and was about as often too wide as too narrow.", "r²SCAN+U can choose the wrong magnetic order, or give one to a crystal that really has none."], "caution": "Some of these results are doubtful; see the notes after them.", "structure": {"cell": {"a": 3.943, "b": 9.425, "c": 9.483}, "sites": [["Mg", "4c", 0, 0.2088, 0.25], ["Fe", "8f", 0, 0.1389, 0.5582], ["O", "4c", 0, 0.7818, 0.25], ["O", "8f", 0, 0.0446, 0.1146], ["O", "8f", 0, 0.3095, 0.0537]], "relaxed_in": "r²SCAN+U (U = 2.5 eV on Fe)", "starting_structure": "a calculated one from the Alexandria database"}, "values": {"neel_temperature_K": null, "mean_field_temperature_K": null, "curie_weiss_temperature_K": -884, "model_keeps_the_order": false, "magnon_bandwidth_meV": null, "mean_spins_with_what_they_induce_μB": {"Fe": 3.63}, "chief_couplings": [{"pair": "Fe–Fe", "distance_Å": 2.84, "neighbours": 1, "spins": "opposed", "J_meV": -85.7}, {"pair": "Fe–Fe", "distance_Å": 3.08, "neighbours": 1, "spins": "parallel", "J_meV": -18.6}, {"pair": "Fe–Fe", "distance_Å": 3.08, "neighbours": 1, "spins": "opposed", "J_meV": -5.4}, {"pair": "Fe–Fe", "distance_Å": 3.64, "neighbours": 1, "spins": "opposed", "J_meV": 2.6}, {"pair": "Fe–Fe", "distance_Å": 3.94, "neighbours": 2, "spins": "opposed", "J_meV": -58.4}, {"pair": "Fe–Fe", "distance_Å": 4.86, "neighbours": 1, "spins": "parallel", "J_meV": 2.7}, {"pair": "Fe–Fe", "distance_Å": 4.86, "neighbours": 1, "spins": "parallel", "J_meV": 0.3}, {"pair": "Fe–Fe", "distance_Å": 5.42, "neighbours": 2, "spins": "parallel", "J_meV": 3.0}]}, "ground_state": {"method": "r²SCAN+U", "program": "dft", "energy_above_hull_meV_per_atom": 156, "magnetic_order": "antiferromagnetic"}, "notes_on_the_results": {"notes": ["In this calculation it is an insulator, with a gap of 0.30 eV. That is judged on a k-mesh, between whose points so narrow a gap may close.", "All of one atom's couplings add up to: Fe +193 meV. In such a sum each counts as positive where it favours this order. The model fades them out between 7 and 14 Å, and each sum is of the faded ones, though the chief couplings are given whole. Pairs that the crystal's symmetry relates have different couplings in this order, which no Heisenberg model on a rigid lattice would give. One cause may be that the order strains the cell, so that the pairs' lengths differ from those listed by up to 0.02 Å. The couplings are therefore averaged, and then add up to: Fe +206 meV. In the model, parallel spins lie 217 meV per spin above this order, with the structure held.", "This order isn't quite stable in the model, but cooling it in UppASD finds nothing that is lower by a thousandth of its energy. That is for the averaged couplings. With those that were calculated, a small turn lowers this order's energy markedly, so a canted state or another order may lie lower.", "In a classical Monte Carlo (UppASD) it orders at 128 K, against 798 K in mean field. In one direction its order has next to no stiffness, since its layers or chains are hardly coupled or since couplings cancel, and a lone layer or chain of such spins never quite orders. So the Monte Carlo's figure is only an estimate: the temperature at which the order spreads across the finite sample that was simulated, or across one of its layers. Whether and where the real crystal orders would depend on its anisotropy and on quantum fluctuations, which are left out.", "Magnons, by UppASD's linear spin-wave theory without anisotropy: their band is 125 meV wide, and long waves travel at 52 km/s in the fastest direction. The long waves' speed in the slowest direction couldn't be settled.", "Since the couplings that were calculated leave this order far from stable, neither its ordering temperatures nor its magnons count as values.", "The response is on a k-mesh of 90 points, with a smearing of 0.05 eV.", "For Cr, Mn, Fe and Ni, r²SCAN's couplings are usually too strong (judging by Alaei et al., arXiv:2504.15764). Classical spins order too low, which partly hides that in the temperature.", "The remaining notes are on the crystal's structure and ground state.", "In its magnetic order, a distortion shifts atoms by up to 0.01 Å, which is averaged out in the structure that is given."]}, "run_times": {"this_property": ["r²SCAN single point (32 atoms, 48 k-points, spin-polarised, light settings): 41 s on 16 vCPUs (AMD EPYC).", "r²SCAN single point with exchange couplings (32 atoms, 90 k-points, spin-polarised): 9.9 min on 16 vCPUs (Intel Xeon).", "UppASD, classical Heisenberg Monte Carlo temperature scan with the model's ground state and spin waves (8 spins and 1,028 couplings per cell, supercells of some thousands of spins): 6.7 min on 2 vCPUs (AMD EPYC).", "UppASD, classical Heisenberg Monte Carlo temperature scan with the model's ground state and spin waves, repeated with runs 16 times as long (8 spins and 1,028 couplings per cell, supercells of some thousands of spins): 23 min on 4 vCPUs (AMD EPYC).", "Together these used 4.6 vCPU-hours."]}}